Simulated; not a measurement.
{"formula": "La3MoO7", "space_group": "P2_12_12_1", "property": "band gap and magnetic moments under pressure", "method": {"name": "r²SCAN+U (U = 2.7 eV on Mo), from cells of slightly less and more volume with the shape and atoms relaxed, at 0 K", "program": "dft", "known_error": "In our tests of r²SCAN on nine mostly stiff crystals without moments, the gap's dE/d ln V was on average 1.0 eV from the measured one and its dE/dP 7 meV per GPa, though a soft crystal's error per GPa can be many times that, and those tests say nothing of a magnet's slopes."}, "notes": ["The remaining notes are on the crystal's structure and ground state.", "The gap in r²SCAN+U may be too narrow, but a U on Mo or W can also open a gap in a crystal that is really a metal.", "r²SCAN+U can choose the wrong magnetic order, or give one to a crystal that really has none.", "A U can give moments to a compound with one d electron that really has none, as it does the metal SrVO₃, and VO₂, whose ions really pair."], "caution": "Some of these results are doubtful; see the notes after them.", "structure": {"cell": {"a": 7.652, "b": 7.738, "c": 11.098}, "sites": [["La", "4a", 0.0294, 0.0093, 0.2462], ["La", "4a", 0.1919, 0.2539, 0.5198], ["La", "4a", 0.2012, 0.2445, 0.9656], ["Mo", "4a", 0.0028, 0.4988, 0.7499], ["O", "4a", 0.0105, 0.7617, 0.3813], ["O", "4a", 0.039, 0.748, 0.118], ["O", "4a", 0.0758, 0.2555, 0.7422], ["O", "4a", 0.1279, 0.5534, 0.6113], ["O", "4a", 0.175, 0.9653, 0.6293], ["O", "4a", 0.1922, 0.5313, 0.8695], ["O", "4a", 0.2112, 0.9623, 0.871]], "relaxed_in": "r²SCAN+U (U = 2.7 eV on Mo)", "starting_structure": "a calculated one from the Materials Project"}, "values": {"gap_slope_with_pressure_meV_per_GPa": null, "gap_slope_with_log_volume_eV": null, "least_direct_gap_slope_with_log_volume_eV": null, "log_moment_slope_with_log_volume": 0.27, "hydrostatic_bulk_modulus_GPa": 111}, "ground_state": {"method": "r²SCAN+U", "program": "dft", "energy_above_hull_meV_per_atom": 0, "band_gap_eV": 1.66, "magnetic_order": "antiferromagnetic"}, "notes_on_the_results": {"notes": ["With 2% less and more volume (steps of 0.02 in ln V), and the shape and atoms relaxed, in the same magnetic order, the pressure changes by +2.32 and −2.13 GPa, which is a bulk modulus of 111 GPa. Each 1% of volume changes a by 0.62%, b by 0.27% and c by 0.11%.", "The r²SCAN+U gap changes by −31 meV when squeezed and by +18 meV when stretched. Those make no single slope. The squeezed side alone gives a dE/d ln V of 1.57 eV and the stretched side 0.92, and neither counts as a result.", "The least direct gap changes by −25 meV when squeezed and by +13 meV when stretched. Those make no single slope. The squeezed side alone gives a dE/d ln V of 1.27 eV and the stretched side 0.65, and neither counts as a result.", "The integral of the spin density's size, which is 0.10 μB per atom, changes by −0.54% when squeezed and by +0.53% when stretched, so d ln m/d ln V is 0.27."]}, "run_times": {"this_property": ["r²SCAN+U relaxation in a fixed cell, 8 runs (44 atoms, 72 k-points, spin-polarised): from 12 min (4 steps) to 42 min (9 steps) on 16 vCPUs (AMD EPYC), summing to 2.8 h.", "r²SCAN+U single point with band energies, 3 runs (44 atoms, 72 k-points, spin-polarised): from 4.0 min (bands at 41 k-points) to 8.9 min (bands at 57 k-points) on 16 vCPUs, summing to 22 min.", "Together these used 50 vCPU-hours."]}}